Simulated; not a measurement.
{"formula": "BaBiO3", "space_group": "C2/m", "property": "point defect", "of": {"defect": "O vacancy", "site": ["O", "8j", 0.0396, 0.2577, 0.3011]}, "method": {"name": "HSE06 supercell at one k-point, with the atoms held where r²SCAN left them after a search in PBEsol, and corrected for its size", "program": "VASP 6.6.1, with our DFT code for the band gap and the permittivities, and pydefect 0.10.1 for the correction", "known_error": "Seven anion vacancies' levels were 0.5 eV from measured ones on average."}, "caution": "Some of these results are doubtful; see the notes after them.", "structure": {"cell": {"a": 10.641, "b": 6.15, "c": 6.207, "beta": 125.33}, "sites": [["Ba", "4i", 0.2489, 0, 0.7425], ["Bi", "2a", 0, 0, 0], ["Bi", "2d", 0, 0.5, 0.5], ["O", "4i", 0.2606, 0, 0.1886], ["O", "8j", 0.0396, 0.2577, 0.3011]], "relaxed_in": "r²SCAN", "starting_structure": "a measured one from the Crystallography Open Database"}, "values": {"host_band_gap_eV": 0.68, "stable_charges": null, "transition_levels": [{"charges": "+2/0", "above_valence_band_eV": null, "below_conduction_band_eV": null}]}, "ground_state": {"method": "r²SCAN", "program": "our DFT code", "energy_above_hull_meV_per_atom": 0, "magnetic_order": "none"}, "notes_on_the_results": {"notes": ["Charges from +2 to −2 were calculated, in a supercell of 60 atoms whose images lie 10.6 Å apart. There, at one mean-value k-point, away from Γ, VASP relaxed 16 defect structures with PBEsol, and then, with r²SCAN, the best at each charge that the defect held. A relaxation stops, often at its first step in the second functional, once it is predicted to gain under 4 meV more in the first or 8 meV in the second, and that gain is counted. One that runs out of steps may have up to 50 meV left. The size correction (after Kumagai and Oba) uses a static permittivity of 30 to 40 by axis. Of two sites it is on the one that is lowest at a charge of 0, by 0.02 eV in PBEsol. Its other charges were started only there, and on another site its levels may differ.", "VASP then ran HSE06 on four of the defect's structures and on the perfect cell, with the atoms held. Those are the states that were stable in r²SCAN or might become so, and the hybrid hasn't tested any other charge. The valence-band top is the perfect cell's highest level, moved by r²SCAN's step from its k-point to the true top, and the gap of 0.7 eV is HSE06's by our DFT code. These values leave out spin–orbit coupling, which narrows the ground state's gap by 0.07 eV.", "A carrier that is widely spread in r²SCAN isn't shown to be localised in the hybrid. In so small a cell its exchange with itself and the size correction then make its level too deep, so that isn't settled.", "As the Fermi level rises through the gap, the defect's charge seems to go from +2 to 0. (+2/0) isn't settled, and came out 0.52 eV above the valence-band top and 0.16 eV below the conduction-band bottom. It takes more than one electron at once (negative U), and there the charge +1 lies 0.11 eV higher. No negative state was found to be stable in the gap.", "Counting from the valence-band top, the study from r²SCAN's energies, in the same gap, has (+2/+1) shallow, about 0.011 eV from the conduction-band bottom by a hydrogen-like model; (+1/0) shallow, under 0.01 eV from the conduction-band bottom by a hydrogen-like model.", "At a charge of 0, its 2 nearest Bi (at first 2.13 to 2.30 Å away) move about 0.1 Å inwards. At a charge of +2, its 2 nearest Bi (at first 2.13 to 2.30 Å away) move about 0.1 Å inwards.", "The study in r²SCAN has these doubts, which the hybrid hasn't tested. A separate search, for the crystal's doping limits, found this defect lower, with a formation energy at the valence-band top of −1.82 eV at a charge of +4, though perhaps on another site. So a stable charge or a level may be missing or wrong here.", "The remaining notes are on the crystal's structure and ground state.", "In r²SCAN, a gap as narrow as this crystal's is often half the real one, or less."]}, "run_times": {"this_property": ["Our DFT code, r²SCAN single point, 2 runs (10 atoms): 8 s (60 k-points) and 32 s (6×6×6 k-mesh) on 4 vCPUs (Intel Xeon).", "Our DFT code, HSE06 single point with band energies (10 atoms, 105 k-points, bands at 7 k-points): 82 s on 16 vCPUs (AMD EPYC).", "Our DFT code, r²SCAN single point with band energies (10 atoms, 5×5×5 k-mesh, bands at 4 k-points): 23 s on 4 vCPUs (Intel Xeon).", "Our DFT code, r²SCAN DFPT Γ-point phonons, permittivity and Born charges with their ground state (10 atoms, 5×5×5 k-mesh, 7×7×7 k-mesh for the density and further k-points of its own for the field's response): 50 s on 16 vCPUs (AMD EPYC).", "pydefect, finite-size charge corrections, 19 runs: 1 to 2 s each on 4 vCPUs (AMD EPYC), summing to 34 s.", "Its runs, timed or not, include those on the perfect crystal, and the semilocal search for the defect's structures."]}}